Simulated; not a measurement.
{"formula": "CaPb2SnSe4", "space_group": "P2/m", "property": "orbital make-up of the electronic states", "method": {"name": "r²SCAN+rVV10, with Löwdin's projections of the states", "program": "our DFT code", "known_error": "In our tests on 61 crystals, our DFT code and VASP agreed within 0.05 eV on a centre and 1 point on a share nine times in ten, but another choice of orbitals often changes a share by 10 to 60% of itself, and typically moves a centre by 0.1 eV, or by 0.3 for an early metal's d and 0.7 for a metal's p."}, "notes": ["Our DFT code projects the states on free atoms' orbitals, made orthogonal by Löwdin's method, and our own script averages over energy, so counts and shares are approximate.", "A shell's centre is the mean energy of the middle 80% of its filled states, over all its element's atoms, and its marks are the means around their 10% and 90% points. Its count includes its share of the bonds, so a formally empty shell has one too.", "Energies are from the valence-band top, and states are counted down to −17 eV. A shell may have gaps between its marks, so its centre is a mean and needn't be a level. Weight in a distant band can pull a mark far out, and the centre too.", "The shares of the highest filled and the lowest empty state are means over any states that are degenerate with them. Those within 0.3 eV can differ, since a flatter band nearby can outweigh that state.", "The rest of the states lies in shells that aren't named, such as most elements' outer s, or in no orbital, as between the atoms. Most metals' empty p shells aren't projected on, so their neighbours' counts and shares take in part of that weight.", "The empty d shell of Ca is projected on for the shares, and not for the counts.", "The d shell of Ca is wide enough to take in part of the neighbours' states, so its weight in the filled states can be too high.", "These states are calculated without spin–orbit coupling, which would split Pb 6p, Se 4p and Sn 5p, and could mix or swap the make-up of the band edges.", "The remaining notes are on the crystal's structure and ground state.", "Without spin–orbit coupling, the gap in r²SCAN+rVV10 of a compound of Pb, Bi or Po can be far wider than the real one, as it is in PbTe and Bi₂Te₃.", "With spin–orbit coupling a gap in r²SCAN+rVV10 is usually too narrow, so it needn't be nearer the real one than the gap without."], "caution": "Some of these results are doubtful; see the notes after them.", "values": {"filled_shells": {"Pb 6s": {"electrons_per_atom": 2.0, "centre_eV": -8.09, "lower_mark_eV": -9.9, "upper_mark_eV": -2.2}, "Pb 6p": {"electrons_per_atom": 1.6, "centre_eV": null, "lower_mark_eV": null, "upper_mark_eV": -2.1}, "Sn 5s": {"electrons_per_atom": 1.9, "centre_eV": -6.1, "lower_mark_eV": -9.2, "upper_mark_eV": -0.9}, "Sn 5p": {"electrons_per_atom": 1.7, "centre_eV": null, "lower_mark_eV": null, "upper_mark_eV": -2.3}, "Se 4p": {"electrons_per_atom": 4.8, "centre_eV": -3.08, "lower_mark_eV": -5.7, "upper_mark_eV": -1.6}}, "shares_within_0.3_eV_of_the_valence_band_top_percent": {"Se 4p": 46, "Sn 5s": 20, "Pb 6s": 11, "Ca 3d": 8, "Pb 6p": 7, "Sn 5p": 5, "the rest": 3}, "shares_within_0.3_eV_of_the_conduction_band_bottom_percent": {"Pb 6p": 38, "Sn 5p": 32, "Se 4p": 8, "Sn 5s": 1, "Ca 3d": 1, "Pb 6s": 1, "the rest": 19}, "shares_of_the_highest_filled_state_percent": {"Se 4p": 53, "Sn 5s": 23, "Pb 6s": 13, "Ca 3d": 9, "the rest": 1}, "shares_of_the_lowest_empty_state_percent": {"Pb 6p": 43, "Sn 5p": 34, "Se 4p": 2, "the rest": 21}}, "structure": {"cell": {"a": 7.42, "b": 4.27, "c": 7.425, "beta": 109.33}, "sites": [["Ca", "1a", 0, 0, 0], ["Pb", "1e", 0.5, 0.5, 0], ["Pb", "1g", 0.5, 0, 0.5], ["Sn", "1f", 0, 0.5, 0.5], ["Se", "2m", 0.2396, 0, 0.7491], ["Se", "2n", 0.2377, 0.5, 0.2437]], "relaxed_in": "r²SCAN+rVV10", "starting_structure": "a calculated one from the Alexandria database"}, "ground_state": {"method": "r²SCAN+rVV10", "program": "our DFT code", "energy_above_hull_meV_per_atom": 26, "magnetic_order": "none"}, "notes_on_the_results": {"notes": ["Part of Pb 6p lies far down, among the s bands, which pull its lower mark down to −13.1 eV, and can pull its centre too, which comes out at −4.68 eV, so neither is given as a value.", "Part of Sn 5p lies far down, among the s bands, which pull its lower mark down to −13.1 eV, and can pull its centre too, which comes out at −4.72 eV, so neither is given as a value.", "At the valence-band top the band is so light that few k-points lie near it, so the shares within 0.3 eV of it may be off by 10 points."]}, "run_times": {"this_property": ["Our DFT code, r²SCAN+rVV10 single point with density of states, 2 runs (8 atoms, 112 k-points, 832-point k-mesh for the density of states): 35 to 42 s each on 16 vCPUs (Intel Xeon).", "Of these, the runs added for the analysis of the shells (methods run: r²SCAN+rVV10) used 11 vCPU-minutes.", "Of these, the runs added for the analysis of the band edges (methods run: r²SCAN+rVV10) used 9.3 vCPU-minutes.", "A calculation may also rest on runs that weren't added for it."]}}